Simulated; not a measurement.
{"formula": "CaWO4", "space_group": "Cmc2_1", "property": "electric field gradients and quadrupole couplings", "method": {"name": "r²SCAN", "program": "dft", "known_error": "In our tests on 74 crystals, 83 quadrupole couplings of various elements lay typically 10% from the measured ones, and within 25% four times in five, though small ones can be far off."}, "notes": ["The gradients are for atoms at rest. Vzz is the tensor's principal value of largest size. A coupling is the size of eQVzz/h, for the isotope's tabulated quadrupole moment Q (Stone, IAEA, INDC(NDS)-0833, 2021). A site's number counts its element's sites in the structure's order.", "Spin–orbit coupling is left out, which can move the gradients at and beside W. In our tests it moved some heavy elements' by next to nothing, and Bi's in Bi₂Se₃ by over half.", "We haven't compared a gradient at W with measurement, so the known error doesn't cover it.", "The remaining notes are on the crystal's structure and ground state.", "The gap in r²SCAN is typically 20 to 30% too narrow, by our tests."], "caution": "Some of these results are doubtful; see the notes after them.", "values": {"sites": {"Ca": {"Vzz_1e21_V_per_m2": 4.27, "asymmetry": 0.37, "isotope": "43Ca", "quadrupole_coupling_size_MHz": 4.21, "highest_NQR_line_MHz": 0.889}, "W": {"Vzz_1e21_V_per_m2": -29.6, "asymmetry": 0.01}, "O1": {"Vzz_1e21_V_per_m2": 5.05, "asymmetry": 0.37, "Vzz_axis": "along a (towards a neighbouring W)", "isotope": "17O", "quadrupole_coupling_size_MHz": 3.13, "highest_NQR_line_MHz": 0.915}, "O2": {"Vzz_1e21_V_per_m2": -1.42, "asymmetry": 0.23, "Vzz_axis": "at 71° to its shortest bond (to W)", "isotope": "17O", "quadrupole_coupling_size_MHz": 0.881, "highest_NQR_line_MHz": 0.262}, "O3": {"Vzz_1e21_V_per_m2": 2.22, "asymmetry": 0.29, "Vzz_axis": "along a", "isotope": "17O", "quadrupole_coupling_size_MHz": 1.37, "highest_NQR_line_MHz": 0.406}, "O4": {"Vzz_1e21_V_per_m2": 2.86, "asymmetry": 0.97, "isotope": "17O", "quadrupole_coupling_size_MHz": 1.77, "highest_NQR_line_MHz": 0.47}}}, "structure": {"cell": {"a": 3.822, "b": 14.762, "c": 5.465}, "sites": [["Ca", "4a", 0, 0.1806, 0], ["W", "4a", 0, 0.4105, 0.0505], ["O", "4a", 0, 0.0865, 0.5879], ["O", "4a", 0, 0.3059, 0.2566], ["O", "4a", 0, 0.3418, 0.7792], ["O", "4a", 0, 0.4785, 0.389]], "relaxed_in": "r²SCAN", "starting_structure": "a calculated one from the Alexandria database"}, "ground_state": {"method": "r²SCAN", "program": "dft", "energy_above_hull_meV_per_atom": 102, "magnetic_order": "none"}, "notes_on_the_results": {"notes": ["By Löwdin's projections, O1's p orbital along the axis of Vzz holds 1.57 electrons, and the two across it 1.69 each on average; O3's p orbital along the axis of Vzz holds 1.60 electrons, and the two across it 1.63 each on average; O4's p orbital along the axis of Vzz holds 1.60 electrons, and the two across it 1.67 each on average. These counts move charge from anions to cations, so they compare only between sites with like neighbours, and to about 0.03 electron. In our tests an imbalance of under 0.2 electron followed the gradient poorly.", "Where the asymmetry is near 1, Vzz's sign and axis say little.", "The remaining notes are on the crystal's structure and ground state.", "The crystal lies 102 meV per atom above another structure of this formula, a measured one (COD 9009627) in space group I4_1/a."]}, "run_times": {"this_property": ["r²SCAN single point with electric field gradients (12 atoms, 288 k-points): 22 s on 4 vCPUs (AMD EPYC).", "r²SCAN single point (12 atoms, 288 k-points): 29 s on 4 vCPUs (AMD EPYC).", "Together these used 3.4 vCPU-minutes."]}}